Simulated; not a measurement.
{"property": "core-level binding energies and their shifts (XPS)", "surface": "Ir(111), with a quarter layer of O in fcc hollows (2×2)", "species": "BCl3 (boron trichloride), adsorbed whole. Its B is bonded to 1 O of the surface; 2 of its Cl are each bonded to 1 Ir of the surface. Within the slab 2 Ir–O bonds opened.", "structure_from": "r²SCAN+rVV10 in our DFT code relaxed it, after a search with a learned potential. It's the lowest structure found in which the adsorbate stays whole, and its reactions, which may lead lower, weren't searched for. In that functional it lies at -2.20 eV from the clean slab and the free adsorbate.", "series": ["Core levels after adsorption of chlorinating gases on Ir(111), with a quarter layer of O in fcc hollows (2×2), changing the gas", "Core levels after adsorption of compounds of B on Ir(111), with a quarter layer of O in fcc hollows (2×2), changing the ligands", "Core levels after adsorption of the compounds MCl3 on Ir(111), with a quarter layer of O in fcc hollows (2×2), changing the central atom M", "Core levels after adsorption of BCl3 on metals with adsorbed O, changing the metal, with its usual cover of O"], "slab": "The slab was cut from the bulk crystal, with 4 atomic layers. The lowest 2 are held at the bulk's places. Here its cell has 64 Ir, 4 O, B and 3 Cl in all, on 1.02 nm², which makes 0.98 of the added species per nm².", "definition": "A binding energy is the energy that takes one electron out of that atom's core shell, with the other electrons relaxed and the nuclei held, as in the main line of an X-ray photoelectron spectrum (XPS). It counts from the Fermi level. For a shift from a gas, the clean face's work function is added. A shift is this line less the other, so that a positive one is a higher binding energy. Its initial-state part is the change in the depth of the shell's Kohn–Sham level without a hole, and its final-state part is the rest, which is negative where the hole is better screened. Satellites, multiplets and vibrations are left out.", "method": "Plane-wave PAW DFT in VASP 6.6.1, in r²SCAN, RPBE and PBEsol, all on that one structure, with a cutoff of 450 eV, real-space projectors, Gaussian smearing of 0.15 eV, a shifted 3×3 mesh, and the Coulomb kernel cut off across the vacuum. The PAW files are Ir, O, B and Cl_GW. Each energy is the difference of two self-consistent total energies, with and without the hole (ΔSCF). The hole is spherical and has no spin, and the rest of the core is frozen. The runs have no spin. The electron goes to the Fermi level. Our own classical correction, for a charge and its mirror image with the calculated dipole, takes out the repulsion of the hole's periodic images. Charges are Bader's, from critic2, and count the hole's own. They're only a rough guide to a shift, since a hole makes its atom's basin swell, and the border between two atoms of one element moves easily. So a species' gain of Bader electrons overstates what the hole draws from the slab, most of all where its atom is bonded to the surface. A bond here is a distance within about 0.4 Å of the sum of two covalent radii.", "scale": "The calculation gives only differences, so each functional is made to match one measured line of each element, which no shift depends on: B 1s at 199.98 eV in BCl3 gas (as given by Beach, 1985); Cl 2p3/2 at 207.39 eV in HCl gas (as given by Beach, 1985); Ir 4f7/2 at 60.8 eV from the Fermi level in iridium (as given by the X-Ray Data Booklet); O 1s at 539.9 eV in H2O gas (as given by Ozaki et al., 2016).", "known_errors": "Our lab check was on faces of metals, clean and with atoms or small molecules. r²SCAN missed 19 measured shifts of the substrate's own top atoms by 0.07 eV on average, or 20% of their mean size (RPBE by 0.06 eV and PBEsol by 0.06 eV), and by 0.1 at most, and had the right sign in 15 of the 15 of 0.2 eV or more. It missed 34 binding energies by 0.20 eV on average, or 0.05% (RPBE by 0.26 eV and PBEsol by 0.27 eV), and by 0.7 at most. In a change of those from one species or surface to another it missed by 0.29 eV, or 23% of the changes' mean size. That met our own marks. It had no case like this one, with such a species on this sort of substrate, so these values' errors may be larger. On the molecules by which we chose the PAW files, r²SCAN's shifts differed on average from those of all-electron PySCF, whose whole core relaxes, by 0.10 eV for B (3%; 5 molecules; 0.12 eV in the final-state part alone), 0.09 eV for Cl (3%; 7 molecules; 0.03 eV in the final-state part alone) and 0.03 eV for O (2%; 8 molecules; 0.05 eV in the final-state part alone). No all-electron calculation has tested the frozen core of Ir. In tests on Al, Cu or Ru, a line moved by 0.02 eV on average and 0.07 at most with the holes twice as far apart, at the same coverage (6 holes, in PBEsol); by 0.01 eV on average and 0.02 at most with a finer k-mesh (6 holes, in PBEsol); by 0.04 eV on average and 0.14 at most with a cutoff of 600 eV and exact projectors (6 holes, in r²SCAN). At the top of a tall species the holes' distance moved one by 0.11 eV. No thicker slab of a metal was tested. No shift of a surface species from a free molecule was checked against measurements, and such a one also has the error of the face's vacuum level. The lines are for this coverage, and include the field of the species in the other cells. In three PBEsol tests outside metals, a quarter of the coverage moved a line by 0.14 to 0.37 eV, or 14 to 27% of the species' change to the vacuum level. A line also depends on its structure: bonds 0.02 Å shorter moved one molecule's Hf 4f by 0.22 eV.", "doubts_on_the_structure": ["It counts as whole, but has 1 B–Cl bond stretched by over 18%, and so has gone part of the way to a reaction."], "substrate": {"about": "Its own lines are of a hole in a supercell of 64 atoms of the bulk crystal, at the slab's calculated lattice. The scales' crystals have lattices of their own, so even a pure metal's line can differ a little from the one that sets its scale.", "binding_energy_eV": {"Ir 4f7/2": {"r²SCAN": 60.81, "RPBE": 60.81, "PBEsol": 60.81}}, "clean_face's_work_function_eV": {"r²SCAN": 5.71, "RPBE": 5.47, "PBEsol": 5.73}, "work_function_with_the_species_in_r²SCAN_eV": 6.19}, "lines": [{"line": "B 1s", "atom": "B1", "which_is": "B in BCl3, bonded to 3 Cl, and to O of the surface", "atoms_like_it_with_itself": 1, "bond_lengths_ang": {"Cl": [1.77, 2.0, 2.11], "surface O": [1.33]}, "height_over_the_clean_face's_outermost_heavy_atom_ang": 1.6, "binding_energy_eV": {"r²SCAN": 191.11, "RPBE": 191.32, "PBEsol": 191.22}, "shifts": [{"from": "free BCl3's B bonded to 3 Cl", "eV": {"r²SCAN": -3.15, "RPBE": -3.19, "PBEsol": -3.02}, "initial-state_part_in_r²SCAN_eV": -0.71, "final-state_part_in_r²SCAN_eV": -2.44}], "in_r²SCAN": {"bader_charge_without_and_with_the_hole_e": [2.09, 1.14], "species'_gain_of_bader_electrons_with_the_hole": 0.88, "correction_for_the_hole's_images_already_included_eV": -0.05}}, {"line": "Cl 2p3/2", "atom": "Cl2", "which_is": "Cl in BCl3, bonded to B, and to Ir of the surface", "atoms_like_it_with_itself": 2, "bond_lengths_ang": {"B": [2.11], "surface Ir": [2.38]}, "height_over_the_clean_face's_outermost_heavy_atom_ang": 1.1, "binding_energy_eV": {"r²SCAN": 198.07, "RPBE": 198.18, "PBEsol": 198.2}, "shifts": [{"from": "free BCl3's Cl bonded to B", "eV": {"r²SCAN": -3.09, "RPBE": -3.14, "PBEsol": -2.93}, "initial-state_part_in_r²SCAN_eV": 0.22, "final-state_part_in_r²SCAN_eV": -3.31}], "in_r²SCAN": {"bader_charge_without_and_with_the_hole_e": [-0.45, 0.02], "species'_gain_of_bader_electrons_with_the_hole": 0.54, "range_of_the_like_atoms'_initial-state_shifts_from_this_one_eV": [0.0, 0.17], "correction_for_the_hole's_images_already_included_eV": -0.03}}, {"line": "Cl 2p3/2", "atom": "Cl3", "which_is": "Cl in BCl3, bonded to B", "atoms_like_it_with_itself": 1, "bond_lengths_ang": {"B": [1.77]}, "height_over_the_clean_face's_outermost_heavy_atom_ang": 3.4, "binding_energy_eV": {"r²SCAN": 198.44, "RPBE": 198.58, "PBEsol": 198.54}, "shifts": [{"from": "free BCl3's Cl bonded to B", "eV": {"r²SCAN": -2.72, "RPBE": -2.74, "PBEsol": -2.59}, "initial-state_part_in_r²SCAN_eV": -0.83, "final-state_part_in_r²SCAN_eV": -1.89}], "in_r²SCAN": {"bader_charge_without_and_with_the_hole_e": [-0.7, 0.01], "species'_gain_of_bader_electrons_with_the_hole": 0.47, "correction_for_the_hole's_images_already_included_eV": -0.27}}, {"line": "Ir 4f7/2", "atom": "Ir4", "which_is": "surface Ir bonded to 9 Ir, and to Cl of the species", "atoms_like_it_with_itself": 2, "bond_lengths_ang": {"Ir": "2.67 to 2.76", "species Cl": [2.38]}, "height_over_the_clean_face's_outermost_heavy_atom_ang": -1.2, "binding_energy_eV": {"r²SCAN": 60.5, "RPBE": 60.51, "PBEsol": 60.52}, "shifts": [{"from": "the substrate's own line", "eV": {"r²SCAN": -0.31, "RPBE": -0.3, "PBEsol": -0.29}, "initial-state_part_in_r²SCAN_eV": -0.36, "final-state_part_in_r²SCAN_eV": 0.05}], "in_r²SCAN": {"bader_charge_without_and_with_the_hole_e": [0.1, -0.07], "range_of_the_like_atoms'_initial-state_shifts_from_this_one_eV": [0.0, 0.25], "correction_for_the_hole's_images_already_included_eV": 0.0}}, {"line": "O 1s", "atom": "O5", "which_is": "surface O bonded to Ir, and to B of the species", "atoms_like_it_with_itself": 1, "bond_lengths_ang": {"Ir": [2.0], "species B": [1.33]}, "height_over_the_clean_face's_outermost_heavy_atom_ang": 0.8, "binding_energy_eV": {"r²SCAN": 529.51, "RPBE": 529.6, "PBEsol": 529.76}, "in_r²SCAN": {"bader_charge_without_and_with_the_hole_e": [-1.3, -0.84], "correction_for_the_hole's_images_already_included_eV": -0.02}}], "agreement_of_the_functionals": {"shifts_whose_sign_they_agree_on": 4, "shifts_whose_sign_they_disagree_on": 0, "their_mean_span": "0.13 eV, or 6% of the shifts' mean size"}, "clean_face's_top_atoms'_binding_energies_in_r²SCAN_eV": ["O bonded to 3 Ir, 0.0 Å deep: 530.22", "Ir bonded to O and 9 Ir, 1.2 Å deep: 60.71", "Ir bonded to 9 Ir, 1.3 Å deep: 60.08", "Ir bonded to 12 Ir, 3.4 Å deep: 60.88"], "structure": {"about": "In Å, with z along the outward normal. The atoms with lines are numbered, and the rest of the species and the slab's nearest atoms follow.", "cell_ang": [[10.844, 0.0, 0.0], [-5.422, 9.391, 0.0], [0.0, 0.0, 22.0]], "atoms": ["B1 0.00 0.00 0.00", "Cl2 -0.27 2.04 -0.46", "Cl3 0.19 -0.07 1.76", "Ir4 -1.85 -0.50 -2.81", "O5 0.92 -0.50 -0.82", "Cl -1.86 -0.60 -0.43", "Ir 0.88 -0.50 -2.82", "Ir -0.49 1.90 -2.83", "Ir -0.50 0.29 -4.98", "Ir -1.84 -2.04 -5.03", "Ir -3.19 0.29 -5.03", "Ir -3.27 -2.82 -2.80", "Ir -4.58 -0.55 -2.80", "Ir -0.45 -2.86 -2.83", "Ir -3.19 1.91 -2.82", "O -1.87 -3.62 -1.57", "Ir 2.19 -2.83 -2.81", "Ir 3.56 -0.47 -2.88", "O -4.57 1.06 -1.58", "Ir 2.26 1.88 -2.90", "Ir 0.88 4.19 -2.88", "Ir -1.86 4.19 -2.82"]}, "run_times": ["the ground state of a slab in VASP, in PBEsol and then RPBE and then r²SCAN (72 atoms): 2,685 s on 16 vCPUs (AMD EPYC).", "a core hole of a slab in VASP, in PBEsol and then RPBE and then r²SCAN, 5 runs (72 atoms): 1,933 to 3,437 s each on 16 vCPUs (AMD EPYC, Intel Xeon)."]}